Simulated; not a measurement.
{"series": "Ions by the loss of F from SiHF2X, in the gas", "what_changes": "the ligand X", "about": "These values are gathered from the members' own records, and the series may have further members that aren't given here. A pair of members is compared in the methods that have both. The methods disagree on it if two put it in opposite orders, each by more than any stated margin, and it's otherwise too close to tell if one is within that margin. Signs are counted likewise. A percentage is null where the mean size is within the margin. Agreement between methods doesn't show that they're right.", "quantities": [{"quantity": "the threshold at 0 K of dissociative attachment, with the electron on what is lost, in eV", "methods_and_checks": ["A threshold is the least energy that an electron has to bring for the parts at rest, with no barrier or resonance calculated, and a negative one means that the step gives out energy. Single points in PySCF, in a triple-zeta basis with diffuse functions (quadruple zeta for CCSD(T)), on ωB97X-D3(BJ) structures, with a shared spin–orbit shift and, unless the value is vertical, zero-point energy. A member may never have been made. Each ion has the lowest form that any start reached. Other isomers weren't searched for, and may lie lower. Thresholds of attachment aren't checked against measurements."], "members": [{"member": "e⁻ + SiHF2Cl → SiHFCl + F⁻ (X = Cl)", "ωB97M-V": 3.5, "PBE0-D3(BJ)": 3.33, "r²SCAN-D4": 3.37, "B2GP-PLYP-D3(BJ)": 3.42, "CCSD(T)": 3.55}, {"member": "e⁻ + SiHF2Br → SiHFBr + F⁻ (X = Br)", "ωB97M-V": 3.44, "PBE0-D3(BJ)": 3.26, "r²SCAN-D4": 3.3, "B2GP-PLYP-D3(BJ)": 3.34, "CCSD(T)": 3.47}, {"member": "e⁻ + SiHF2I → SiHFI + F⁻ (X = I)", "ωB97M-V": 3.35, "PBE0-D3(BJ)": 3.17, "r²SCAN-D4": 3.21, "B2GP-PLYP-D3(BJ)": 3.25, "CCSD(T)": 3.37}], "agreement": {"margin": 0.05, "all methods": {"on_each_member's_sign": {"agree": 3, "disagree": 0}, "on_each_pair's_order": {"agree": 3, "disagree": 0}}, "PBE0-D3(BJ) against ωB97M-V": {"on_each_member's_sign": {"agree": 3, "disagree": 0}, "on_each_pair's_order": {"agree": 3, "disagree": 0}, "mean_difference": -0.177, "mean_absolute_difference_as_percent_of_the_mean_size": 5.2, "mean_absolute_difference_in_changes_between_members_as_percent_of_their_mean_size": 6.7}, "r²SCAN-D4 against ωB97M-V": {"on_each_member's_sign": {"agree": 3, "disagree": 0}, "on_each_pair's_order": {"agree": 3, "disagree": 0}, "mean_difference": -0.137, "mean_absolute_difference_as_percent_of_the_mean_size": 4.0, "mean_absolute_difference_in_changes_between_members_as_percent_of_their_mean_size": 6.7}, "B2GP-PLYP-D3(BJ) against ωB97M-V": {"on_each_member's_sign": {"agree": 3, "disagree": 0}, "on_each_pair's_order": {"agree": 3, "disagree": 0}, "mean_difference": -0.0933, "mean_absolute_difference_as_percent_of_the_mean_size": 2.7, "mean_absolute_difference_in_changes_between_members_as_percent_of_their_mean_size": 13.3}, "CCSD(T) against ωB97M-V": {"on_each_member's_sign": {"agree": 3, "disagree": 0}, "on_each_pair's_order": {"agree": 3, "disagree": 0}, "mean_difference": 0.0333, "mean_absolute_difference_as_percent_of_the_mean_size": 1.0, "mean_absolute_difference_in_changes_between_members_as_percent_of_their_mean_size": 20.0}}}, {"quantity": "the threshold at 0 K of dissociative ionisation, in eV", "methods_and_checks": ["A threshold is the least energy that an electron has to bring for the parts at rest, with no barrier or resonance calculated, and a negative one means that the step gives out energy. Single points in PySCF, in a triple-zeta basis with diffuse functions (quadruple zeta for CCSD(T)), on ωB97X-D3(BJ) structures, with a shared spin–orbit shift and, unless the value is vertical, zero-point energy. A member may never have been made. Each ion has the lowest form that any start reached. Other isomers weren't searched for, and may lie lower. The check that follows covers only the members that are marked as within it. On 16 measured thresholds of dissociative ionisation (of halomethanes, three hydrides and three carbonyls), ωB97M-V is off by a mean of 0.25 eV (2.1%), which passes the limit of 3% that was set beforehand, as do its trends."], "members": [{"member": "e⁻ + SiHF2Cl → SiHFCl⁺ + F + 2 e⁻ (X = Cl)", "ωB97M-V": 14.76, "PBE0-D3(BJ)": 14.7, "r²SCAN-D4": 14.84, "B2GP-PLYP-D3(BJ)": 14.77, "CCSD(T)": 14.89}, {"member": "e⁻ + SiHF2Br → SiHFBr⁺ + F + 2 e⁻ (X = Br)", "ωB97M-V": 14.59, "PBE0-D3(BJ)": 14.51, "r²SCAN-D4": 14.65, "B2GP-PLYP-D3(BJ)": 14.58, "CCSD(T)": 14.7}, {"member": "e⁻ + SiHF2I → SiHFI⁺ + F + 2 e⁻ (X = I)", "ωB97M-V": 14.34, "PBE0-D3(BJ)": 14.22, "r²SCAN-D4": 14.36, "B2GP-PLYP-D3(BJ)": 14.28, "CCSD(T)": 14.4}], "agreement": {"margin": 0.05, "all methods": {"on_each_member's_sign": {"agree": 3, "disagree": 0}, "on_each_pair's_order": {"agree": 3, "disagree": 0}}, "PBE0-D3(BJ) against ωB97M-V": {"on_each_member's_sign": {"agree": 3, "disagree": 0}, "on_each_pair's_order": {"agree": 3, "disagree": 0}, "mean_difference": -0.0867, "mean_absolute_difference_as_percent_of_the_mean_size": 0.6, "mean_absolute_difference_in_changes_between_members_as_percent_of_their_mean_size": 14.3}, "r²SCAN-D4 against ωB97M-V": {"on_each_member's_sign": {"agree": 3, "disagree": 0}, "on_each_pair's_order": {"agree": 3, "disagree": 0}, "mean_difference": 0.0533, "mean_absolute_difference_as_percent_of_the_mean_size": 0.4, "mean_absolute_difference_in_changes_between_members_as_percent_of_their_mean_size": 14.3}, "B2GP-PLYP-D3(BJ) against ωB97M-V": {"on_each_member's_sign": {"agree": 3, "disagree": 0}, "on_each_pair's_order": {"agree": 3, "disagree": 0}, "mean_difference": -0.02, "mean_absolute_difference_as_percent_of_the_mean_size": 0.2, "mean_absolute_difference_in_changes_between_members_as_percent_of_their_mean_size": 16.7}, "CCSD(T) against ωB97M-V": {"on_each_member's_sign": {"agree": 3, "disagree": 0}, "on_each_pair's_order": {"agree": 3, "disagree": 0}, "mean_difference": 0.1, "mean_absolute_difference_as_percent_of_the_mean_size": 0.7, "mean_absolute_difference_in_changes_between_members_as_percent_of_their_mean_size": 16.7}}}, {"quantity": "the threshold at 0 K of dissociative attachment, with the electron on what remains, in eV", "methods_and_checks": ["A threshold is the least energy that an electron has to bring for the parts at rest, with no barrier or resonance calculated, and a negative one means that the step gives out energy. Single points in PySCF, in a triple-zeta basis with diffuse functions (quadruple zeta for CCSD(T)), on ωB97X-D3(BJ) structures, with a shared spin–orbit shift and, unless the value is vertical, zero-point energy. A member may never have been made. Each ion has the lowest form that any start reached. Other isomers weren't searched for, and may lie lower. Thresholds of attachment aren't checked against measurements."], "members": [{"member": "e⁻ + SiHF2Cl → SiHFCl⁻ + F (X = Cl)", "ωB97M-V": 4.68, "PBE0-D3(BJ)": 4.6, "r²SCAN-D4": 4.8, "B2GP-PLYP-D3(BJ)": 4.81, "CCSD(T)": 4.83}, {"member": "e⁻ + SiHF2Br → SiHFBr⁻ + F (X = Br)", "ωB97M-V": 4.47, "PBE0-D3(BJ)": 4.39, "r²SCAN-D4": 4.59, "B2GP-PLYP-D3(BJ)": 4.59, "CCSD(T)": 4.6}, {"member": "e⁻ + SiHF2I → SiHFI⁻ + F (X = I)", "ωB97M-V": 4.2, "PBE0-D3(BJ)": 4.13, "r²SCAN-D4": 4.32, "B2GP-PLYP-D3(BJ)": 4.32, "CCSD(T)": 4.33}], "agreement": {"margin": 0.05, "all methods": {"on_each_member's_sign": {"agree": 3, "disagree": 0}, "on_each_pair's_order": {"agree": 3, "disagree": 0}}, "PBE0-D3(BJ) against ωB97M-V": {"on_each_member's_sign": {"agree": 3, "disagree": 0}, "on_each_pair's_order": {"agree": 3, "disagree": 0}, "mean_difference": -0.0767, "mean_absolute_difference_as_percent_of_the_mean_size": 1.7, "mean_absolute_difference_in_changes_between_members_as_percent_of_their_mean_size": 2.1}, "r²SCAN-D4 against ωB97M-V": {"on_each_member's_sign": {"agree": 3, "disagree": 0}, "on_each_pair's_order": {"agree": 3, "disagree": 0}, "mean_difference": 0.12, "mean_absolute_difference_as_percent_of_the_mean_size": 2.7, "mean_absolute_difference_in_changes_between_members_as_percent_of_their_mean_size": 0.0}, "B2GP-PLYP-D3(BJ) against ωB97M-V": {"on_each_member's_sign": {"agree": 3, "disagree": 0}, "on_each_pair's_order": {"agree": 3, "disagree": 0}, "mean_difference": 0.123, "mean_absolute_difference_as_percent_of_the_mean_size": 2.8, "mean_absolute_difference_in_changes_between_members_as_percent_of_their_mean_size": 2.1}, "CCSD(T) against ωB97M-V": {"on_each_member's_sign": {"agree": 3, "disagree": 0}, "on_each_pair's_order": {"agree": 3, "disagree": 0}, "mean_difference": 0.137, "mean_absolute_difference_as_percent_of_the_mean_size": 3.1, "mean_absolute_difference_in_changes_between_members_as_percent_of_their_mean_size": 4.2}}}]}